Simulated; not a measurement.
{"formula": "BaIn3Bi3", "space_group": "R-3", "property": "orbital make-up of the electronic states", "method": {"name": "r²SCAN+rVV10, with Löwdin's projections of the states", "program": "our DFT code", "known_error": "In our tests on 61 crystals, our DFT code and VASP agreed within 0.05 eV on a centre and 1 point on a share nine times in ten, but another choice of orbitals often changes a share by 10 to 60% of itself, and typically moves a centre by 0.1 eV, or by 0.3 for an early metal's d and 0.7 for a metal's p."}, "notes": ["Our DFT code projects the states on free atoms' orbitals, made orthogonal by Löwdin's method, and our own script averages over energy, so counts and shares are approximate.", "A shell's centre is the mean energy of the middle 80% of its filled states, over all its element's atoms, and its marks are the means around their 10% and 90% points. Its count includes its share of the bonds, so a formally empty shell has one too.", "Energies are from the Fermi level, and states are counted down to −17 eV. A shell may have gaps between its marks, so its centre is a mean and needn't be a level. Weight in a distant band can pull a mark far out, and the centre too.", "Densities of states are of both spins, and are converged to about 5%, except beside narrow peaks and in dips. Those at the Fermi level are averaged over about 0.1 eV, so beside a steep edge they take in its tail.", "The rest of the states lies in shells that aren't named, such as most elements' outer s, or in no orbital, as between the atoms. Most metals' empty p shells aren't projected on, so their neighbours' counts and shares take in part of that weight.", "The empty d shell of Ba is projected on for the shares, and not for the counts.", "The d shell of Ba is wide enough to take in part of the neighbours' states, so its weight at the Fermi level can be too high.", "These states are calculated without spin–orbit coupling, which would split Ba 5p, Bi 6p and In 5p."], "structure": {"cell": {"a": 8.766, "c": 22.558}, "sites": [["Ba", "6c", 0, 0, 0.1674], ["In", "18f", 0.0075, 0.3717, 0.3798], ["Bi", "18f", 0.0052, 0.2982, 0.5812]], "relaxed_in": "r²SCAN+rVV10", "starting_structure": "a calculated one from the Alexandria database"}, "values": {"filled_shells": {"Ba 5p": {"electrons_per_atom": 6.0, "centre_eV": -14.35, "lower_mark_eV": -14.4, "upper_mark_eV": -13.9}, "In 5s": {"electrons_per_atom": 1.4, "centre_eV": -5.07, "lower_mark_eV": -8.1, "upper_mark_eV": -1.0}, "In 5p": {"electrons_per_atom": 1.8, "centre_eV": null, "lower_mark_eV": null, "upper_mark_eV": -0.8}, "Bi 6s": {"electrons_per_atom": 1.7, "centre_eV": -10.92, "lower_mark_eV": -11.9, "upper_mark_eV": -6.7}, "Bi 6p": {"electrons_per_atom": 3.5, "centre_eV": -2.59, "lower_mark_eV": -5.7, "upper_mark_eV": -1.0}}, "states_at_the_fermi_level_per_eV_per_atom": 0.27, "mean_states_per_eV_per_atom_in_ranges_from_the_fermi_level": {"−1.5 to 0 eV": 0.42, "−0.3 to 0 eV": 0.3, "0 to 0.3 eV": 0.29, "0 to 1.5 eV": 0.46}, "shares_at_the_fermi_level_percent": {"Bi 6p": 32, "In 5p": 27, "In 5s": 24, "Ba 5d": 9, "Bi 6s": 4, "the rest": 4}, "states_at_the_fermi_level_per_eV_per_atom_of_its_element": {"Ba 5d": 0.18, "In 5s": 0.15, "In 5p": 0.17, "Bi 6s": 0.023, "Bi 6p": 0.2}}, "ground_state": {"method": "r²SCAN+rVV10", "program": "our DFT code", "energy_above_hull_meV_per_atom": 70, "magnetic_order": "none"}, "notes_on_the_results": {"notes": ["Part of In 5p lies far down, among the s bands, which pull its lower mark down to −11.1 eV, and can pull its centre too, which comes out at −3.65 eV, so neither is given as a value.", "Within 1.5 eV of the Fermi level the density of states, per eV and atom and averaged over about 0.1 eV, is highest (0.84) at the lower end of that range. Within 1.5 eV of the Fermi level it is lowest (0.15) at +0.45 eV."]}, "run_times": {"this_property": ["Our DFT code, r²SCAN+rVV10 single point with density of states, 2 runs (14 atoms, 5×5×5 k-mesh, 9×9×9 k-mesh for the density of states): 39 to 43 s each on 16 vCPUs (AMD EPYC).", "Of these, the runs added for the analysis of the shells (methods run: r²SCAN+rVV10) used 10 vCPU-minutes.", "Of these, the runs added for the analysis of the Fermi level (methods run: r²SCAN+rVV10) used 11 vCPU-minutes.", "A calculation may also rest on runs that weren't added for it."]}}